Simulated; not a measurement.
{"material": "amorphous Al₀.₈Sc₀.₂O₁.₅ on 4H-SiC", "family": "amorphous insulators on GaN and silicon carbide", "design": {"channel": "4H-SiC", "host": "Al", "guest": "Sc", "share": 0.2, "nitrogen": 0}, "what": "one cell of amorphous Al₀.₈Sc₀.₂O₁.₅", "formula": "Al40Sc10O75", "method": "Quenched from the melt with the learned potential PET-MAD, which also gave the vibrations, and relaxed with its cell in r²SCAN (our DFT code). The gap with vibrations is from one snapshot, so its difference from the gap at rest is noisy. A gap is at Γ. It passes over one filled level for every 20 anions, and up to as many empty ones that are spread over fewer than ten atoms. Our DFT code is version 0.2.0, and VASP is version 6.6.1, in our patched build r10. PET-MAD gives forces in two ways, as the gradient of its energy and by a quicker direct prediction, which needn't agree with it. This cell was quenched with the gradient, and the glasses in the method's own check against measurements with the direct forces. The optical permittivity is from r²SCAN in VASP.", "check_against_measurements": {"summary": "Barriers for holes were compared with 18 photoemission values from three groups, mostly of simple oxides on GaN. A change of insulator within one group's values was 0.63 eV off, against 1.03 eV for predicting no change, but among the metal oxides alone it was hardly better than predicting no change. Barriers for electrons failed the same check (1.6 eV off, no better than no change), and oxynitrides, the interface's own dipole and the other properties are unchecked.", "properties": {"barrier for holes": {"bar": "missed, with an error in a change of 0.63 eV, where 0.5 was allowed and predicting no change gives 1.03", "least_change_taken_as_resolved": "0.65 eV"}}, "failed": {"barrier for electrons": "an error in a change of 1.63 eV, against a bar of 0.50 and 1.60 for predicting no change"}}, "known_limit": "Against 12 measured cases on GaN and SiC, ten of this method's conduction edges were within about 0.8 eV, as often high as low. MgO's was about 3 eV too low, and that of an oxide of Al and Ti 1.5 eV too high. So a change in the barrier for electrons between insulators was no better than predicting none.", "caveats": ["By our own rule, a cell is partly crystallised if its cations' strongest Bragg peak is over half a perfect crystal's. Glassy ones have 0.15 to 0.4 of it, and some lie between.", "The hybrid's gaps of these glasses can miss those of real films by about 2 eV either way. Silica's is 9.9 eV against a measured 8.9 (Afanas'ev and Stesmans, 2000), and MgO's barriers on GaN are 2.3 eV for holes and 0.1 for electrons, against a measured 1.2 and 2.8 (Supardan and colleagues, 2019)."], "quench_ps": 14.1, "partly_crystallised": false, "density_g_cm3": 3.173, "optical_permittivity_zz": 2.999, "gap_ev": {"r2scan": 4.435, "hse06": 5.501, "dielectric_dependent_pbe0": 7.074, "dielectric_dependent_pbe0_with_vibrations": 6.792}, "cations": {"Al": {"anions_around": 4.525, "median_bond_angstrom": 1.809}, "Sc": {"anions_around": 6.2, "median_bond_angstrom": 2.125}}, "largest_force_left_ev_angstrom": 0.046, "structure_from_learned_potential": {"lattice_angstrom": [[11.27, 0.0, 0.0], [0.0, 11.27, 0.0], [0.0, 0.0, 11.27]], "sites_fractional": [["Al", 0.5808, 0.8924, 0.3083], ["O", 0.8472, 0.4315, 0.1194], ["O", 0.6766, 0.5868, 0.6376], ["O", 0.1316, 0.6919, 0.1255], ["Al", 0.5964, 0.523, 0.9509], ["O", 0.7076, 0.8105, 0.2897], ["O", 0.0845, 0.921, 0.7315], ["Al", 0.5552, 0.4891, 0.6076], ["O", 0.9384, 0.247, 0.5818], ["Sc", 0.8234, 0.1163, 0.5985], ["Al", 0.9807, 0.7531, 0.4979], ["O", 0.8536, 0.7449, 0.5964], ["O", 0.4376, 0.1904, 0.5578], ["Al", 0.5567, 0.3518, 0.3571], ["O", 0.2302, 0.2882, 0.372], ["Al", 0.63, 0.7226, 0.1675], ["O", 0.4721, 0.2065, 0.8293], ["O", 0.2873, 0.5383, 0.4319], ["O", 0.242, 0.5596, 0.9201], ["O", 0.7164, 0.8231, 0.0693], ["O", 0.9652, 0.4136, 0.8672], ["Al", 0.1527, 0.3392, 0.0388], ["O", 0.9444, 0.8383, 0.3738], ["Sc", 0.4454, 0.5963, 0.3401], ["O", 0.6009, 0.3582, 0.6865], ["Al", 0.103, 0.9822, 0.8939], ["O", 0.0343, 0.1288, 0.8476], ["O", 0.8645, 0.9806, 0.2222], ["Al", 0.5303, 0.2138, 0.6824], ["O", 0.8948, 0.6293, 0.9833], ["Al", 0.9824, 0.3793, 0.1906], ["Al", 0.5126, 0.0759, 0.9406], ["O", 0.6848, 0.385, 0.269], ["Al", 0.3967, 0.4544, 0.1261], ["Al", 0.8592, 0.8015, 0.2451], ["O", 0.5713, 0.8163, 0.6671], ["Al", 0.3799, 0.8564, 0.1084], ["Al", 0.3219, 0.6041, 0.5675], ["O", 0.912, 0.912, 0.9146], ["O", 0.4826, 0.9683, 0.8312], ["Al", 0.4612, 0.8491, 0.5589], ["Al", 0.9863, 0.1024, 0.1424], ["Al", 0.9889, 0.6263, 0.1179], ["O", 0.2464, 0.0552, 0.8394], ["O", 0.2415, 0.8915, 0.1891], ["Al", 0.108, 0.8509, 0.088], ["O", 0.1151, 0.8131, 0.5534], ["Al", 0.1683, 0.1959, 0.7886], ["O", 0.2431, 0.2828, 0.9163], ["Al", 0.781, 0.3405, 0.3843], ["O", 0.2138, 0.615, 0.6787], ["O", 0.4913, 0.801, 0.2132], ["O", 0.6012, 0.0325, 0.2379], ["O", 0.6321, 0.0989, 0.6426], ["Sc", 0.9112, 0.8312, 0.7472], ["O", 0.5244, 0.4682, 0.4601], ["Al", 0.4004, 0.2867, 0.9468], ["O", 0.4387, 0.4097, 0.2666], ["Al", 0.866, 0.475, 0.9678], ["O", 0.3031, 0.7986, 0.7548], ["O", 0.3682, 0.7455, 0.9993], ["O", 0.4869, 0.2083, 0.3141], ["Al", 0.9159, 0.9988, 0.373], ["O", 0.75, 0.7766, 0.8264], ["Al", 0.1842, 0.4353, 0.3918], ["O", 0.7744, 0.055, 0.4356], ["Al", 0.116, 0.9753, 0.5792], ["Al", 0.2049, 0.0198, 0.2799], ["O", 0.4083, 0.7175, 0.4948], ["O", 0.0823, 0.3914, 0.5001], ["O", 0.2253, 0.0235, 0.4393], ["O", 0.4263, 0.5468, 0.671], ["O", 0.6104, 0.6067, 0.2794], ["O", 0.0517, 0.0772, 0.2942], ["O", 0.9512, 0.798, 0.1138], ["O", 0.0638, 0.4705, 0.0724], ["O", 0.3642, 0.9627, 0.6198], ["O", 0.9827, 0.6012, 0.5017], ["O", 0.4536, 0.9862, 0.0653], ["O", 0.8607, 0.6327, 0.228], ["O", 0.4824, 0.1976, 0.0501], ["Sc", 0.733, 0.0066, 0.1065], ["Al", 0.338, 0.2685, 0.2663], ["O", 0.6713, 0.0494, 0.9275], ["Sc", 0.0726, 0.2132, 0.4699], ["Al", 0.9577, 0.3302, 0.7193], ["Al", 0.7362, 0.5225, 0.2058], ["O", 0.5497, 0.6294, 0.8494], ["O", 0.0805, 0.0099, 0.0617], ["O", 0.8239, 0.9936, 0.7225], ["Sc", 0.6507, 0.9535, 0.7637], ["Sc", 0.1041, 0.5222, 0.8026], ["O", 0.1825, 0.1316, 0.6245], ["O", 0.9859, 0.0346, 0.5148], ["O", 0.924, 0.3102, 0.3317], ["O", 0.5229, 0.9357, 0.4431], ["O", 0.666, 0.2699, 0.4581], ["O", 0.3485, 0.5909, 0.1683], ["O", 0.8578, 0.4558, 0.6782], ["O", 0.2875, 0.3427, 0.1256], ["O", 0.8538, 0.1306, 0.0568], ["Al", 0.3403, 0.9479, 0.7783], ["Al", 0.8321, 0.5799, 0.5788], ["O", 0.0265, 0.6888, 0.7738], ["O", 0.7216, 0.447, 0.8955], ["Sc", 0.5988, 0.1071, 0.4446], ["O", 0.8184, 0.2439, 0.7702], ["Al", 0.3177, 0.0946, 0.5472], ["O", 0.6561, 0.5887, 0.0757], ["Al", 0.2569, 0.6471, 0.0519], ["Al", 0.8413, 0.7825, 0.9798], ["Al", 0.9702, 0.469, 0.423], ["Al", 0.7414, 0.3803, 0.7553], ["O", 0.3142, 0.1165, 0.2218], ["O", 0.1569, 0.842, 0.9411], ["O", 0.0641, 0.481, 0.294], ["O", 0.1159, 0.3392, 0.7326], ["O", 0.4674, 0.4322, 0.9859], ["Al", 0.4681, 0.1031, 0.1782], ["O", 0.8139, 0.4778, 0.4502], ["Sc", 0.8616, 0.0973, 0.8823], ["O", 0.0523, 0.252, 0.1245], ["Al", 0.151, 0.7648, 0.7107], ["Al", 0.6425, 0.6986, 0.7427], ["Sc", 0.3676, 0.6493, 0.8241]]}, "structure_after_r2scan": {"lattice_angstrom": [[11.176, -0.072, 0.099], [-0.072, 11.281, 0.011], [0.099, 0.011, 11.329]], "sites_fractional": [["Al", 0.5787, 0.8903, 0.3102], ["O", 0.8481, 0.4338, 0.1193], ["O", 0.6788, 0.5852, 0.6402], ["O", 0.132, 0.6942, 0.122], ["Al", 0.5964, 0.5245, 0.9515], ["O", 0.7071, 0.8123, 0.2855], ["O", 0.0868, 0.9215, 0.7292], ["Al", 0.5554, 0.4888, 0.6081], ["O", 0.9387, 0.245, 0.586], ["Sc", 0.8216, 0.1148, 0.5977], ["Al", 0.9815, 0.7534, 0.4935], ["O", 0.8546, 0.7439, 0.5949], ["O", 0.4381, 0.1916, 0.5597], ["Al", 0.5531, 0.3518, 0.3606], ["O", 0.2292, 0.2866, 0.3732], ["Al", 0.6299, 0.7224, 0.1665], ["O", 0.474, 0.2057, 0.8315], ["O", 0.2881, 0.5369, 0.4339], ["O", 0.2424, 0.5611, 0.9179], ["O", 0.7173, 0.8216, 0.0661], ["O", 0.9655, 0.4122, 0.869], ["Al", 0.1543, 0.3381, 0.0393], ["O", 0.945, 0.839, 0.371], ["Sc", 0.444, 0.5976, 0.3414], ["O", 0.6011, 0.3587, 0.6865], ["Al", 0.0973, 0.9833, 0.8928], ["O", 0.0321, 0.1308, 0.8459], ["O", 0.8653, 0.9818, 0.2212], ["Al", 0.5305, 0.2135, 0.6833], ["O", 0.8965, 0.6289, 0.9823], ["Al", 0.9834, 0.3808, 0.1902], ["Al", 0.5112, 0.0756, 0.9418], ["O", 0.6824, 0.3866, 0.2706], ["Al", 0.3991, 0.4521, 0.1287], ["Al", 0.8608, 0.803, 0.243], ["O", 0.5703, 0.8148, 0.67], ["Al", 0.3799, 0.8548, 0.1096], ["Al", 0.3227, 0.6015, 0.5686], ["O", 0.9182, 0.9128, 0.9103], ["O", 0.4781, 0.9676, 0.8346], ["Al", 0.4597, 0.8483, 0.5633], ["Al", 0.9847, 0.1006, 0.1427], ["Al", 0.9886, 0.6277, 0.115], ["O", 0.2444, 0.0597, 0.8372], ["O", 0.2399, 0.8918, 0.1895], ["Al", 0.1107, 0.8536, 0.0846], ["O", 0.1145, 0.8135, 0.5515], ["Al", 0.1692, 0.1978, 0.7886], ["O", 0.2434, 0.284, 0.916], ["Al", 0.778, 0.3427, 0.3839], ["O", 0.21, 0.6136, 0.6758], ["O", 0.4892, 0.7996, 0.2149], ["O", 0.6, 0.0314, 0.2412], ["O", 0.6309, 0.0977, 0.6433], ["Sc", 0.9123, 0.8334, 0.7427], ["O", 0.523, 0.4687, 0.462], ["Al", 0.4009, 0.2856, 0.9491], ["O", 0.4362, 0.4088, 0.2696], ["Al", 0.8647, 0.4751, 0.9675], ["O", 0.3035, 0.7971, 0.7513], ["O", 0.3688, 0.7449, 0.0008], ["O", 0.4865, 0.2078, 0.3149], ["Al", 0.917, 0.9995, 0.372], ["O", 0.7527, 0.7762, 0.826], ["Al", 0.1853, 0.4342, 0.3912], ["O", 0.775, 0.057, 0.4338], ["Al", 0.1161, 0.9751, 0.5773], ["Al", 0.2042, 0.0186, 0.2819], ["O", 0.4085, 0.7174, 0.4961], ["O", 0.0803, 0.3926, 0.4998], ["O", 0.2274, 0.0218, 0.4399], ["O", 0.4266, 0.5484, 0.6723], ["O", 0.61, 0.608, 0.2797], ["O", 0.0523, 0.0762, 0.294], ["O", 0.9517, 0.8, 0.1102], ["O", 0.0686, 0.4706, 0.0721], ["O", 0.3637, 0.964, 0.6222], ["O", 0.9839, 0.6022, 0.496], ["O", 0.4569, 0.9846, 0.0683], ["O", 0.8611, 0.634, 0.227], ["O", 0.4829, 0.1967, 0.051], ["Sc", 0.731, 0.0034, 0.1059], ["Al", 0.3378, 0.2664, 0.2663], ["O", 0.6706, 0.0473, 0.928], ["Sc", 0.0753, 0.2145, 0.4759], ["Al", 0.9588, 0.329, 0.7219], ["Al", 0.735, 0.5232, 0.2061], ["O", 0.5512, 0.6304, 0.8511], ["O", 0.0799, 0.0112, 0.06], ["O", 0.8223, 0.9941, 0.7232], ["Sc", 0.6473, 0.9535, 0.7646], ["Sc", 0.1027, 0.524, 0.8028], ["O", 0.1812, 0.1329, 0.6225], ["O", 0.9853, 0.0324, 0.5142], ["O", 0.9217, 0.3142, 0.331], ["O", 0.5241, 0.9336, 0.4463], ["O", 0.6626, 0.2702, 0.4587], ["O", 0.3478, 0.5876, 0.1682], ["O", 0.8626, 0.4565, 0.6788], ["O", 0.2893, 0.3387, 0.1254], ["O", 0.8528, 0.1273, 0.056], ["Al", 0.335, 0.9476, 0.7811], ["Al", 0.835, 0.579, 0.5789], ["O", 0.025, 0.6899, 0.7738], ["O", 0.7215, 0.4492, 0.8949], ["Sc", 0.5985, 0.1063, 0.443], ["O", 0.8153, 0.2458, 0.7727], ["Al", 0.3185, 0.0939, 0.5482], ["O", 0.6544, 0.5876, 0.077], ["Al", 0.2579, 0.6424, 0.0526], ["Al", 0.8451, 0.7831, 0.9765], ["Al", 0.9701, 0.4682, 0.4209], ["Al", 0.7412, 0.3827, 0.7552], ["O", 0.3142, 0.1151, 0.2222], ["O", 0.1618, 0.8484, 0.9383], ["O", 0.0681, 0.4794, 0.293], ["O", 0.118, 0.3392, 0.7313], ["O", 0.4686, 0.4311, 0.9875], ["Al", 0.4693, 0.1022, 0.1792], ["O", 0.8127, 0.4772, 0.4526], ["Sc", 0.8584, 0.0998, 0.881], ["O", 0.0498, 0.2519, 0.1245], ["Al", 0.1509, 0.7639, 0.7064], ["Al", 0.6452, 0.6985, 0.7426], ["Sc", 0.3699, 0.6521, 0.8247]]}, "run_times": ["r²SCAN and HSE06 on the channel's crystal in our DFT code (8 atoms): 8 s on 16 vCPUs (Intel Xeon).", "melt and quench of the insulator on the channel with PET-MAD, 10 runs (290 atoms): 702 to 3,995 s each on 16 vCPUs (AMD EPYC, Intel Xeon).", "r²SCAN relaxation of the stack in our DFT code, 10 runs (386 atoms): 147 to 350 s each on 16 vCPUs (AMD EPYC, Intel Xeon).", "melt, quench and vibrations of the glass with PET-MAD, on its energy's gradient, 6 runs (125 atoms): 2,497 to 2,616 s each on 4 vCPUs (Intel Xeon).", "r²SCAN relaxation of the glass in our DFT code, 6 runs (125 atoms): 159 to 371 s each on 16 vCPUs (Intel Xeon).", "levels of the glass in our DFT code, once with HSE06 and twice with dielectric-dependent PBE0, 6 runs (125 atoms): 276 to 1,041 s each on 16 vCPUs (Intel Xeon)."]}